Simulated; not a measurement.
{"formula": "C15H16N4O4", "space_group": "C222_1", "property": "orbital make-up of the electronic states", "method": {"name": "r²SCAN+rVV10, with Löwdin's projections of the states", "program": "our DFT code", "known_error": "In our tests on 61 crystals, our DFT code and VASP agreed within 0.05 eV on a centre and 1 point on a share nine times in ten, but another choice of orbitals often changes a share by 10 to 60% of itself, and typically moves a centre by 0.1 eV, or by 0.3 for an early metal's d and 0.7 for a metal's p."}, "notes": ["Our DFT code projects the states on free atoms' orbitals, made orthogonal by Löwdin's method, and our own script averages over energy, so counts and shares are approximate.", "A shell's centre is the mean energy of the middle 80% of its filled states, over all its element's atoms, and its marks are the means around their 10% and 90% points. Its count includes its share of the bonds, so a formally empty shell has one too.", "Energies are from the valence-band top, and states are counted down to −12 eV. A shell may have gaps between its marks, so its centre is a mean and needn't be a level. Weight in a distant band can pull a mark far out, and the centre too.", "The shares of the highest filled and the lowest empty state are means over any states that are degenerate with them. Those within 0.3 eV can differ, since a flatter band nearby can outweigh that state.", "The rest of the states lies in shells that aren't named, such as most elements' outer s, or in no orbital, as between the atoms.", "The remaining notes are on the crystal's structure and ground state.", "In a crystal of molecules, the gap in r²SCAN+rVV10 was typically 35 to 45% narrower than by G₀W₀ in our tests."], "caution": "Some of these results are doubtful; see the notes after them.", "values": {"filled_shells": {"C 2p": {"electrons_per_atom": 2.7, "centre_eV": -5.32, "lower_mark_eV": -9.9, "upper_mark_eV": -1.2}, "H 1s": {"electrons_per_atom": 0.6, "centre_eV": -6.87, "lower_mark_eV": -10.8, "upper_mark_eV": -3.4}, "O 2p": {"electrons_per_atom": 4.8, "centre_eV": -4.82, "lower_mark_eV": -9.2, "upper_mark_eV": -1.9}, "N 2p": {"electrons_per_atom": 3.3, "centre_eV": -5.82, "lower_mark_eV": -10.8, "upper_mark_eV": -1.3}}, "shares_within_0.3_eV_of_the_valence_band_top_percent": {"C 2p": 55, "N 2p": 32, "O 2p": 12, "the rest": 1}, "shares_within_0.3_eV_of_the_conduction_band_bottom_percent": {"C 2p": 71, "N 2p": 20, "O 2p": 5, "the rest": 4}, "shares_of_the_highest_filled_state_percent": {"C 2p": 56, "N 2p": 30, "O 2p": 12, "the rest": 1}, "shares_of_the_lowest_empty_state_percent": {"C 2p": 71, "N 2p": 19, "O 2p": 6, "the rest": 4}}, "structure": {"cell": {"a": 4.522, "b": 11.986, "c": 26.071}, "sites": [["C", "4b", 0, 0.1797, 0.25], ["C", "8c", -0.0186, 0.245, 0.8436], ["C", "8c", 0.0785, 0.2413, 0.4485], ["C", "8c", 0.103, 0.1264, 0.456], ["C", "8c", 0.0603, 0.0527, 0.0736], ["C", "8c", 0.112, 0.2814, 0.0887], ["C", "8c", 0.2202, 0.2912, 0.6193], ["C", "8c", 0.2509, 0.4074, 0.6117], ["H", "8c", 0.0225, 0.4409, 0.8352], ["H", "8c", 0.0035, 0.1541, 0.842], ["H", "8c", 0.045, 0.0368, 0.9321], ["H", "8c", 0.2076, 0.298, 0.4718], ["H", "8c", 0.1449, 0.3277, 0.2817], ["H", "8c", 0.1729, 0.5032, 0.2471], ["H", "8c", 0.2524, 0.0948, 0.4851], ["H", "8c", 0.1297, 0.3703, 0.0955], ["O", "4b", 0, 0.0763, 0.25], ["O", "4b", 0, 0.4542, 0.25], ["O", "8c", 0.1022, 0.4822, 0.6401], ["N", "8c", 0.1354, 0.3086, 0.8137], ["N", "8c", 0.1755, 0.2426, 0.2811]], "relaxed_in": "r²SCAN+rVV10", "starting_structure": "a measured one from the Crystallography Open Database"}, "ground_state": {"method": "r²SCAN+rVV10", "program": "our DFT code", "energy_above_hull_meV_per_atom": 229, "magnetic_order": "none"}, "notes_on_the_results": {"notes": ["What a shell has below the lowest energy that is counted, as in the 2s bands of N, O and F, is left out, so its count can be short. That limit may run through a band here, so the marks and centres of H 1s and N 2p may depend on it.", "The remaining notes are on the crystal's structure and ground state.", "Its volume ends 7% smaller than in the measured structure from which it began. The calculation leaves out thermal and zero-point expansion."]}, "run_times": {"this_property": ["Our DFT code, r²SCAN+rVV10 single point with density of states (78 atoms, 108 k-points, 507-point k-mesh for the density of states): 6.2 min on 16 vCPUs (Intel Xeon)."]}}